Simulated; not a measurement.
{"subject": "A step of wet etching: the Si–Si bond of SiHF₂–SiH₃, attacked in water by OH⁻, with 3 further water molecules", "context": "The cluster is a free molecule that stands for one site of silicon, with no lattice to hold it. The etchant is met in TMAH, KOH and ammonia baths. Clusters and etchants are crossed systematically, so this needn't be a workable etch, and one step's rate isn't a film's etch rate.", "cluster_smiles": "F[SiH:1](F)[SiH3:2]", "etchant_smiles": "[OH-:3]", "numbered_atoms": "1 is the centre, 2 leaves it, and 3 or an atom like it attacks. Protons on N, O, S and halogens are free to move, so the names are of the starting forms.", "total_charge": -1, "method": {"search": "A learned potential (OrbMol-v2), with a correction for the solvent that we fitted to DFT, searched at random for the complexes, intermediates and saddles, with protons passing directly or by way of the other molecules. It kept only paths on which the named etchant breaks the named bond, though a water may bind the centre too, and which leave the cluster's other bonds whole. So an attack by another of the molecules, on another bond or on a capping group may be faster. Most of that search ran on a quicker network that we taught to copy the potential, which then refined the lowest. All structures are closed shells, so no path by way of radicals, or of the solid's own electrons and holes, was searched.", "structures_and_vibrations": "B3LYP-D4 in PySCF, in a C-PCM continuum of water with SMD's radii (but at least 2 Å for metals), then converged the lowest candidates, followed each saddle downhill to both its ends by relaxations in short steps, and gave the vibrations, by differences of its forces. Its basis is def2-SVP on H to F, and def2-TZVP on heavier atoms without the main groups' f functions, with diffuse functions on N, chalcogens and halogens. Every structure, vibration and energy here is from DFT or beyond. ", "energies": "Final energies are single points by PySCF, in the def2-TZVPD basis with density fitting, in SMD's continuum of water at 25 °C, with SMD18's radii for Br and I and at least 2 Å for each metal. Elements past Kr have def2's scalar-relativistic core potentials, and there is no other relativity, no spin–orbit coupling and no counterpoise correction. The second continuum is C-PCM, with 1.2 times the van der Waals radii (1.32 Å for H, and at least 2.4 Å for metals) and no surface tensions. The values in a vacuum are on the same structures. There most ions with two or more negative charges don't bind their last electrons, which only the basis holds in. CCSD(T) is a composite estimate of its basis limit in a vacuum, with ωB97M-V's solvation energy added: Hartree–Fock in quadruple zeta, MP2's correlation extrapolated from triple and quadruple zeta (both by PySCF), and Psi4's DLPNO-CCSD(T) less its local MP2 in triple zeta, with its normal cut-offs, but for a tight one on pairs and looser ones on triples. The bases are jun-cc-pV(n+d)Z for H, B to F and Al to Cl, cc-pwCVnZ for the d block, and aug-cc-pwCVnZ less its highest diffuse shell for the heavier p block, with core potentials from Cu on. The d block's outer cores and the heavier p block's d shells are correlated, and other cores are frozen. On 14 small reactions of ours, the local approximation was 0.014 eV (0.6% of their mean size) from canonical CCSD(T) on average, and at most 0.04 eV (3%), and bound every complex a little too weakly.", "charges_and_bond_orders": "Charges, Wiberg's bond orders (both in intrinsic atomic orbitals) and frontier levels are ωB97M-V's in SMD. Atoms are numbered by their lines in that point's own structure, and angles are in degrees.", "free_energies": "A free energy adds to each method's energy the zero-point and thermal terms of a rigid rotor and harmonic oscillator, with Grimme's free-rotor entropy for soft modes, at 1 mol/L. Each state is the lowest arrangement that was found for it, with no symmetry number or entropy of conformers, so values are for one bond. Changes of conformer and of hydrogen bonds, the moves of protons away from an intermediate's centre or within the reactants' and products' complexes, and a metal's uptake of water are all taken to be fast.", "barriers_and_rates": "The barrier is the largest rise in free energy along the path, from the separate reactants, their complex, or any intermediate that is reached before that rise's top. B3LYP-D4, with estimated thermal terms, judges which minima off the path are so reached. But where such a minimum seemed deep enough to raise the barrier, and its way in lay within about 30 kJ/mol of that top, ωB97M-V at 25 °C settles it for all methods. Every method's barrier is along the path that is lowest by ωB97M-V, which needn't be its own lowest. Rates are Eyring's, with no tunnelling or recrossing. The continuum is that of pure water at 25 °C at every temperature, which is a rough stand-in for a hot or concentrated bath, and its own entropy is counted in the energy. Bringing molecules together costs a gas's entropy here, so a barrier from the separate reactants probably grows too fast with temperature, by roughly 15 kJ/mol in 100 K, and these rates give no reliable activation energy."}, "known_errors": "These calculations missed their check against measurements, in every method. On 31 measured rates of molecules in water, ωB97M-V's barriers are 13 kJ/mol (17%) off on average, which is over a hundredfold in rate. It orders 49 of 53 clearly different pairs of molecules' rates rightly, but its differences are about as far off as the measured ones are large. Against 19 etch rates of Si, Ge and their compounds, each taken as one site's barrier, it's 27 kJ/mol (30%) off, and orders only 16 of 21 clear pairs rightly, so it doesn't predict selectivities. Its 22 activation energies are 30 kJ/mol (51%) too low on average. No molecule tested an oxidation, fluoride's attack on Si, or any bond of Si or Ge but Si–O, and nothing tested HfO₂, ZrO₂, a low-k film or any III–V compound but AlN. For Si–Si and Si–H bonds, ωB97M-V's barriers are 4 kJ/mol (5%) off on average against five etch rates of silicon, in baths with no oxidant. Water's own path also runs in such a bath, so a barrier above water's doesn't mean that this etchant slows the step. In our own tests, three new searches in place of the one, with an earlier and less thorough way of following them up, moved 102 barriers by 4 kJ/mol (6%) on average, 13 of them by over 10, and by at most 26. Converging and vibrating the structures again in a triple-zeta basis on every atom moved 21 smaller cases' barriers by 1.2 kJ/mol (1.4%) on average, and by at most 4. The forces leave out the grid's response. Adding it, on a finer grid, moved 34 structures' free energies by 0.3 kJ/mol on average (0.4% of a typical barrier), and by at most 3.", "separate_reactants": {"about": "The zero of every level is the cluster alone at 1 mol/L, and the etchant together with its waters at 1 mol/L, each in the continuum.", "cluster": {"centre": "Si2", "centre's_charge": 1.35, "centre's_neighbours": [{"atoms": "Si2–Si4", "group": "SiH₃, which leaves", "length_ang": 2.346, "bond_order": 0.95, "charge": 0.35}, {"atoms": "Si2–F1", "group": "F", "length_ang": 1.621, "bond_order": 0.63, "charge": -0.59, "hydrogen_bonds_accepted": 0, "angle_from_the_leaving_atom": 110}, {"atoms": "Si2–F3", "group": "F", "length_ang": 1.621, "bond_order": 0.63, "charge": -0.59, "hydrogen_bonds_accepted": 0, "angle_from_the_leaving_atom": 109}, {"atoms": "Si2–H5", "group": "H", "length_ang": 1.476, "bond_order": 0.89, "charge": -0.18, "angle_from_the_leaving_atom": 119}], "highest_filled_eV": -10.514, "lowest_empty_eV": 1.002}, "etchant_with_its_waters": {"molecules": "OH⁻ + 3 H₂O", "highest_filled_eV": -9.85}}, "mechanism": "associative: the centre takes a new group, and the bond breaks afterwards", "lowest_path_found": [{"point": "the reactants' complex", "molecules": "Si₂H₄F₂ + OH⁻ + 3 H₂O", "free_energy_at_25_C_kJ_per_mol": {"ωB97M-V": 32.2, "PBE0-D3(BJ)": 35.2, "r²SCAN-D4": 31.1, "LC-ωPBE-D3(BJ)": 35.4, "CCSD(T)": 36.1, "ωB97M-V in C-PCM": 34.6}, "energy_without_thermal_terms_by_ωB97M-V_kJ_per_mol": -22.3, "centre": "Si2", "centre's_charge": 1.33, "centre's_neighbours": [{"atoms": "Si2–Si4", "group": "SiH₃, which leaves", "length_ang": 2.343, "bond_order": 0.95, "charge": 0.36}, {"atoms": "Si2–F1", "group": "F", "length_ang": 1.627, "bond_order": 0.62, "charge": -0.59, "hydrogen_bonds_accepted": 0, "angle_from_the_leaving_atom": 108}, {"atoms": "Si2–F3", "group": "F", "length_ang": 1.626, "bond_order": 0.62, "charge": -0.58, "hydrogen_bonds_accepted": 0, "angle_from_the_leaving_atom": 110}, {"atoms": "Si2–H9", "group": "H", "length_ang": 1.471, "bond_order": 0.89, "charge": -0.18, "angle_from_the_leaving_atom": 122}], "imaginary_modes_counted_as_real_per_cm": ["26i"]}, {"point": "held point 1", "what": "No lower saddle was found for this part, in which Si2–O7 forms and H16 moves from O7 to O5. In its place this is the structure relaxed with Si2–O7 held apart, from which DFT falls to the bonded side when it's let go.", "force_left_on_that_bond_eV_per_ang": 0.08, "free_energy_at_25_C_kJ_per_mol": {"ωB97M-V": 33.5, "PBE0-D3(BJ)": 36.1, "r²SCAN-D4": 32.3, "LC-ωPBE-D3(BJ)": 37.0, "CCSD(T)": 36.7, "ωB97M-V in C-PCM": 36.4}, "energy_without_thermal_terms_by_ωB97M-V_kJ_per_mol": -22.4, "centre": "Si2", "centre's_charge": 1.33, "centre's_neighbours": [{"atoms": "Si2–Si4", "group": "SiH₃, which leaves", "length_ang": 2.346, "bond_order": 0.95, "charge": 0.36}, {"atoms": "Si2–F1", "group": "F", "length_ang": 1.625, "bond_order": 0.62, "charge": -0.59, "hydrogen_bonds_accepted": 0, "angle_from_the_leaving_atom": 109}, {"atoms": "Si2–F3", "group": "F", "length_ang": 1.626, "bond_order": 0.62, "charge": -0.58, "hydrogen_bonds_accepted": 0, "angle_from_the_leaving_atom": 110}, {"atoms": "Si2–O7", "group": "OH₂", "length_ang": 3.367, "bond_order": 0, "charge": -0.86, "hydrogen_bonds_accepted": 0, "angle_from_the_leaving_atom": 65}, {"atoms": "Si2–H9", "group": "H", "length_ang": 1.473, "bond_order": 0.89, "charge": -0.18, "angle_from_the_leaving_atom": 121}]}, {"point": "intermediate 1", "what": "an adduct", "molecules": "Si₂H₅OF₂⁻ + 3 H₂O", "free_energy_at_25_C_kJ_per_mol": {"ωB97M-V": -60.2, "PBE0-D3(BJ)": -52.2, "r²SCAN-D4": -55.6, "LC-ωPBE-D3(BJ)": -56.6, "CCSD(T)": -52.5, "ωB97M-V in C-PCM": -62.4}, "energy_without_thermal_terms_by_ωB97M-V_kJ_per_mol": -133.2, "centre": "Si2", "centre's_charge": 1.32, "centre's_neighbours": [{"atoms": "Si2–Si4", "group": "SiH₃, which leaves", "length_ang": 2.358, "bond_order": 0.9, "charge": 0.26}, {"atoms": "Si2–F1", "group": "F", "length_ang": 1.792, "bond_order": 0.42, "charge": -0.65, "hydrogen_bonds_accepted": 1, "angle_from_the_leaving_atom": 91}, {"atoms": "Si2–F3", "group": "F", "length_ang": 1.742, "bond_order": 0.45, "charge": -0.67, "hydrogen_bonds_accepted": 0, "angle_from_the_leaving_atom": 89}, {"atoms": "Si2–O5", "group": "OH", "length_ang": 1.701, "bond_order": 0.67, "charge": -0.88, "hydrogen_bonds_accepted": 1, "angle_from_the_leaving_atom": 119}, {"atoms": "Si2–H9", "group": "H", "length_ang": 1.486, "bond_order": 0.86, "charge": -0.23, "angle_from_the_leaving_atom": 123}]}, {"point": "saddle 1", "what": "Between the two ends of its descents, Si2–Si4 breaks.", "unstable_mode_per_cm": "122i", "that_mode_mostly_changes": ["Si2–Si4"], "free_energy_at_25_C_kJ_per_mol": {"ωB97M-V": -13.9, "PBE0-D3(BJ)": -7.2, "r²SCAN-D4": -13.1, "LC-ωPBE-D3(BJ)": 6.3, "CCSD(T)": -3.8, "ωB97M-V in C-PCM": -21.7}, "energy_without_thermal_terms_by_ωB97M-V_kJ_per_mol": -77.8, "centre": "Si2", "centre's_charge": 1.68, "centre's_neighbours": [{"atoms": "Si2–Si4", "group": "SiH₃, which leaves", "length_ang": 3.04, "bond_order": 0.3, "charge": -0.22}, {"atoms": "Si2–F1", "group": "F", "length_ang": 1.624, "bond_order": 0.6, "charge": -0.59, "hydrogen_bonds_accepted": 0, "angle_from_the_leaving_atom": 89}, {"atoms": "Si2–F3", "group": "F", "length_ang": 1.648, "bond_order": 0.56, "charge": -0.62, "hydrogen_bonds_accepted": 0, "angle_from_the_leaving_atom": 167}, {"atoms": "Si2–O7", "group": "OH", "length_ang": 1.619, "bond_order": 0.81, "charge": -0.93, "hydrogen_bonds_accepted": 0, "angle_from_the_leaving_atom": 90}, {"atoms": "Si2–H9", "group": "H", "length_ang": 1.466, "bond_order": 0.82, "charge": -0.21, "angle_from_the_leaving_atom": 68}]}, {"point": "intermediate 2", "what": "an intermediate with the bond broken and a new group on the centre", "molecules": "SiH₂OF₂ + SiH₃⁻ + 3 H₂O", "free_energy_at_25_C_kJ_per_mol": {"ωB97M-V": -23.5, "PBE0-D3(BJ)": -16.9, "r²SCAN-D4": -21.7, "LC-ωPBE-D3(BJ)": 0.3, "CCSD(T)": -16.7, "ωB97M-V in C-PCM": -30.1}, "energy_without_thermal_terms_by_ωB97M-V_kJ_per_mol": -87.1, "centre": "Si2", "centre's_charge": 1.8, "centre's_neighbours": [{"atoms": "Si2–Si4", "group": "SiH₃, which leaves", "length_ang": 4.143, "bond_order": 0, "charge": -0.29}, {"atoms": "Si2–F1", "group": "F", "length_ang": 1.608, "bond_order": 0.63, "charge": -0.59, "hydrogen_bonds_accepted": 0, "angle_from_the_leaving_atom": 156}, {"atoms": "Si2–F3", "group": "F", "length_ang": 1.615, "bond_order": 0.61, "charge": -0.58, "hydrogen_bonds_accepted": 0, "angle_from_the_leaving_atom": 86}, {"atoms": "Si2–O5", "group": "OH", "length_ang": 1.597, "bond_order": 0.86, "charge": -0.94, "hydrogen_bonds_accepted": 0, "angle_from_the_leaving_atom": 90}, {"atoms": "Si2–H9", "group": "H", "length_ang": 1.46, "bond_order": 0.84, "charge": -0.21, "angle_from_the_leaving_atom": 47}]}, {"point": "saddle 2", "what": "Between the two ends of its descents, H18 moves from O8 to Si4 and H19 moves from O5 to O8.", "unstable_mode_per_cm": "554i", "that_mode_mostly_changes": ["O5–H19", "O8–H19"], "free_energy_at_25_C_kJ_per_mol": {"ωB97M-V": -18.6, "PBE0-D3(BJ)": -16.7, "r²SCAN-D4": -26.5, "LC-ωPBE-D3(BJ)": 1.5, "CCSD(T)": -10.1, "ωB97M-V in C-PCM": -27.5}, "energy_without_thermal_terms_by_ωB97M-V_kJ_per_mol": -69.2, "centre": "Si2", "centre's_charge": 1.77, "centre's_neighbours": [{"atoms": "Si2–Si4", "group": "SiH₃, which leaves", "length_ang": 4.555, "bond_order": 0, "charge": -0.26}, {"atoms": "Si2–F1", "group": "F", "length_ang": 1.619, "bond_order": 0.61, "charge": -0.6, "hydrogen_bonds_accepted": 0, "angle_from_the_leaving_atom": 73}, {"atoms": "Si2–F3", "group": "F", "length_ang": 1.62, "bond_order": 0.6, "charge": -0.6, "hydrogen_bonds_accepted": 0, "angle_from_the_leaving_atom": 63}, {"atoms": "Si2–O5", "group": "O", "length_ang": 1.58, "bond_order": 0.95, "charge": -1.0, "hydrogen_bonds_accepted": 2, "angle_from_the_leaving_atom": 75}, {"atoms": "Si2–H9", "group": "H", "length_ang": 1.465, "bond_order": 0.85, "charge": -0.21, "angle_from_the_leaving_atom": 169}], "other_changing_bonds": [{"atoms": "Si4–H18", "length_ang": 2.185, "bond_order": 0.26}, {"atoms": "O5–H19", "length_ang": 1.238, "bond_order": 0.39}, {"atoms": "O8–H18", "length_ang": 1.046, "bond_order": 0.63}, {"atoms": "O8–H19", "length_ang": 1.178, "bond_order": 0.45}]}, {"point": "the products' complex", "molecules": "SiH₃O₂F₂⁻ + SiH₄ + 2 H₂O", "free_energy_at_25_C_kJ_per_mol": {"ωB97M-V": -180.7, "PBE0-D3(BJ)": -152.5, "r²SCAN-D4": -169.3, "LC-ωPBE-D3(BJ)": -165.2, "CCSD(T)": -174.2, "ωB97M-V in C-PCM": -183.4}, "energy_without_thermal_terms_by_ωB97M-V_kJ_per_mol": -246.1, "centre": "Si2", "centre's_charge": 1.71, "centre's_neighbours": [{"atoms": "Si2–Si4", "group": "SiH₄, which leaves", "length_ang": 4.509, "bond_order": 0, "charge": 0.57}, {"atoms": "Si2–F1", "group": "F", "length_ang": 1.714, "bond_order": 0.47, "charge": -0.67, "hydrogen_bonds_accepted": 0}, {"atoms": "Si2–F3", "group": "F", "length_ang": 1.748, "bond_order": 0.46, "charge": -0.68, "hydrogen_bonds_accepted": 0}, {"atoms": "Si2–O5", "group": "OH", "length_ang": 1.689, "bond_order": 0.68, "charge": -0.89, "hydrogen_bonds_accepted": 1}, {"atoms": "Si2–O8", "group": "OH", "length_ang": 1.692, "bond_order": 0.67, "charge": -0.88, "hydrogen_bonds_accepted": 1}, {"atoms": "Si2–H9", "group": "H", "length_ang": 1.481, "bond_order": 0.82, "charge": -0.26}]}], "barrier": {"at_25_C_kJ_per_mol": {"ωB97M-V": 46.4, "PBE0-D3(BJ)": 45.0, "r²SCAN-D4": 42.5, "LC-ωPBE-D3(BJ)": 62.8, "CCSD(T)": 48.7, "ωB97M-V in C-PCM": 40.8}, "range_over_the_methods_kJ_per_mol": 22.0, "that_range_as_percent_of_ωB97M-V's_barrier": 47, "by_ωB97M-V_it_runs": "from intermediate 1 to saddle 1", "its_parts_by_ωB97M-V_kJ_per_mol": {"energy_in_a_vacuum": 44.9, "the_continuum": 10.5, "zero_point_energy": -7.7, "thermal_enthalpy": -0.4, "minus_T_times_entropy": -0.9}, "the_same_rise_by_the_structures'_B3LYP-D4_kJ_per_mol": 58.1}, "rates": [{"celsius": 25, "barrier_by_ωB97M-V_kJ_per_mol": 46.4, "log10_of_the_rate_per_second_with_1_mol_per_L_of_etchant": {"ωB97M-V": 4.7, "PBE0-D3(BJ)": 4.9, "r²SCAN-D4": 5.3, "LC-ωPBE-D3(BJ)": 1.8, "CCSD(T)": 4.3, "ωB97M-V in C-PCM": 5.7}}, {"celsius": 80, "barrier_by_ωB97M-V_kJ_per_mol": 46.1, "log10_of_the_rate_per_second_with_1_mol_per_L_of_etchant": {"ωB97M-V": 6.0, "PBE0-D3(BJ)": 6.1, "r²SCAN-D4": 6.6, "LC-ωPBE-D3(BJ)": 3.6, "CCSD(T)": 5.7, "ωB97M-V in C-PCM": 6.1}}], "another_path": {"mechanism": "associative: the centre takes a new group, and the bond breaks afterwards", "points": ["the reactants' complex", "held point 1", "intermediate 1", {"point": "saddle 3", "what": "Between the two ends of its descents, Si2–Si4 breaks and H19 moves from O8 to Si4.", "unstable_mode_per_cm": "91i", "that_mode_mostly_changes": ["Si2–Si4", "Si4–H19"], "free_energy_at_25_C_kJ_per_mol": {"ωB97M-V": -11.2, "PBE0-D3(BJ)": -2.1, "r²SCAN-D4": -5.4, "LC-ωPBE-D3(BJ)": 10.7, "CCSD(T)": -4.6, "ωB97M-V in C-PCM": -15.2}, "energy_without_thermal_terms_by_ωB97M-V_kJ_per_mol": -72.7, "centre": "Si2", "centre's_charge": 1.72, "centre's_neighbours": [{"atoms": "Si2–Si4", "group": "SiH₃, which leaves", "length_ang": 3.214, "bond_order": 0.2, "charge": -0.27}, {"atoms": "Si2–F1", "group": "F", "length_ang": 1.623, "bond_order": 0.6, "charge": -0.6, "hydrogen_bonds_accepted": 0, "angle_from_the_leaving_atom": 172}, {"atoms": "Si2–F3", "group": "F", "length_ang": 1.61, "bond_order": 0.62, "charge": -0.58, "hydrogen_bonds_accepted": 0, "angle_from_the_leaving_atom": 86}, {"atoms": "Si2–O8", "group": "OH", "length_ang": 1.638, "bond_order": 0.75, "charge": -0.88, "hydrogen_bonds_accepted": 1, "angle_from_the_leaving_atom": 82}, {"atoms": "Si2–H9", "group": "H", "length_ang": 1.46, "bond_order": 0.84, "charge": -0.19, "angle_from_the_leaving_atom": 68}], "other_changing_bonds": [{"atoms": "Si4–H19", "length_ang": 2.745, "bond_order": 0.04}]}, "the products' complex"], "barrier_at_25_C_kJ_per_mol": {"ωB97M-V": 49.0, "PBE0-D3(BJ)": 50.1, "r²SCAN-D4": 50.2, "LC-ωPBE-D3(BJ)": 67.2, "CCSD(T)": 47.9, "ωB97M-V in C-PCM": 47.2}}, "net_reaction": {"about": "That bond's reaction with the neutral reagent, between separate molecules in the continuum with no explicit water, each at 1 mol/L but for water, which is pure. Against eight measured equilibria, ωB97M-V's net reactions are 28 kJ/mol (109%) too favourable for the four in which HF replaces a borate's OH, and 6 (47%) off on average for the rest.", "smiles": "F[SiH](F)[SiH3] + O >> O[SiH](F)F + [SiH4]", "free_energy_at_25_C_kJ_per_mol": {"ωB97M-V": -135.7, "PBE0-D3(BJ)": -116.3, "r²SCAN-D4": -131.2, "LC-ωPBE-D3(BJ)": -121.9, "CCSD(T)": -132.5, "ωB97M-V in C-PCM": -140.3}, "energy_without_thermal_terms_by_ωB97M-V_kJ_per_mol": -121.0}, "other_saddles_or_held_points": {"about": "These are the structures' own B3LYP-D4 energies, with no thermal terms, above the reactants' complex. None is on the paths above.", "list": [{"between": ["the products' complex", "an intermediate with the bond broken and a new group on the centre"], "is_a_saddle": true, "energy_kJ_per_mol": -41.4, "changing_bonds_ang": ["Si–H 1.95", "O–H 1.16"]}, {"between": ["intermediate 1", "an adduct"], "is_a_saddle": true, "energy_kJ_per_mol": -18.7, "changing_bonds_ang": ["O–H 1.05", "O–H 1.30", "O–H 1.48", "O–H 1.15"]}, {"between": ["the reactants' complex", "an adduct"], "is_a_saddle": false, "energy_kJ_per_mol": 2.3, "changing_bonds_ang": ["Si–O 3.37"]}]}, "starts_in_the_search": 7585, "series": ["Si–SiH₃, with H or F on the centre, in which what changes is the number of F groups on the centre", "SiHF₂–SiH₃ with each etchant"], "structures_ang": {"the separate cluster": ["F 0.744 1.172 1.769", "Si -0.167 1.025 0.436", "F 0.447 2.118 -0.592", "Si 0.087 -1.126 -0.465", "H -1.520 1.492 0.795", "H -0.664 -1.192 -1.743", "H 1.530 -1.375 -0.700", "H -0.457 -2.113 0.500"], "the reactants' complex": ["F 1.662 3.036 0.219", "Si 0.942 1.581 0.113", "F -0.480 1.808 0.868", "Si 0.569 1.142 -2.158", "O -0.711 -1.704 0.497", "O -2.704 -0.092 -0.040", "O 1.467 -1.540 -0.900", "O -0.199 -0.960 2.945", "H 1.736 0.684 0.966", "H 1.857 0.831 -2.821", "H -0.427 0.070 -2.362", "H 0.036 2.408 -2.735", "H -1.030 -2.617 0.515", "H -2.357 0.774 0.218", "H -1.939 -0.731 0.156", "H 0.617 -1.633 -0.340", "H 2.191 -1.568 -0.259", "H -0.412 -1.254 1.993", "H -0.817 -0.236 3.123"], "held point 1": ["F 1.600 3.158 0.329", "Si 1.103 1.618 0.177", "F -0.332 1.607 0.943", "Si 0.803 1.145 -2.101", "O -0.992 -1.817 0.443", "O -2.721 0.012 -0.259", "O 1.359 -1.638 -0.641", "O -0.513 -0.896 2.841", "H 2.025 0.817 1.000", "H 2.086 0.674 -2.673", "H -0.278 0.157 -2.304", "H 0.424 2.424 -2.760", "H -1.350 -2.716 0.450", "H -2.285 0.824 0.037", "H -2.068 -0.723 -0.001", "H 0.438 -1.743 -0.214", "H 1.980 -1.683 0.099", "H -0.709 -1.280 1.920", "H -0.571 0.062 2.714"], "intermediate 1": ["F -1.998 0.991 -0.690", "Si -0.686 0.330 -1.715", "F 0.598 -0.288 -2.717", "Si -0.806 -1.758 -0.627", "O 0.380 1.517 -1.125", "O 0.910 -0.126 2.425", "O -1.447 1.329 2.007", "O 2.501 0.501 0.270", "H -1.498 0.664 -2.914", "H -1.648 -1.788 0.602", "H -1.371 -2.789 -1.550", "H 0.547 -2.252 -0.240", "H 1.788 0.875 -0.305", "H 1.516 0.034 1.659", "H 0.743 -1.080 2.416", "H -1.685 1.202 1.068", "H -0.626 0.800 2.129", "H 2.815 -0.285 -0.202", "H -0.034 2.124 -0.492"], "saddle 1": ["F -1.438 0.470 2.124", "Si -1.815 -0.835 1.234", "F -3.419 -0.866 1.607", "Si 1.158 -1.378 0.898", "O -0.128 -0.327 -2.285", "O 0.740 1.970 0.783", "O -1.944 -0.591 -0.361", "O 0.660 2.256 -1.930", "H -1.413 -2.119 1.816", "H 2.542 -1.042 0.357", "H 1.566 -2.040 2.205", "H 0.892 -2.631 0.079", "H 0.649 -0.905 -2.240", "H -0.072 2.278 1.217", "H 0.691 0.982 0.863", "H 1.556 2.474 -2.228", "H -1.169 -0.524 -0.985", "H 0.228 0.596 -2.214", "H 0.715 2.232 -0.941"], "intermediate 2": ["F 3.906 0.989 -0.567", "Si 2.361 0.694 -0.232", "F 1.565 1.530 -1.361", "Si -1.131 0.922 1.986", "O 2.142 -0.879 -0.404", "O -1.449 1.218 -1.338", "O -1.711 -1.466 -1.765", "O -0.018 -2.110 0.269", "H 2.046 1.275 1.070", "H -0.652 -0.475 2.412", "H -0.127 1.692 2.841", "H -2.298 0.987 2.971", "H 1.286 -1.367 -0.137", "H -1.374 1.195 -0.334", "H -0.561 1.483 -1.629", "H -1.341 -1.693 -2.632", "H -1.627 -0.480 -1.695", "H -0.656 -1.936 -0.473", "H -0.359 -1.580 1.017"], "saddle 2": ["F -2.566 -1.664 -1.310", "Si -1.685 -0.421 -1.856", "F -2.361 0.844 -1.103", "Si -1.435 -0.329 2.691", "O -0.151 -0.582 -1.515", "O 1.743 1.360 -1.902", "O 2.855 0.658 0.503", "O 0.873 -1.162 0.595", "H -1.987 -0.269 -3.282", "H -1.791 1.152 2.784", "H -2.840 -0.849 2.403", "H -1.420 -0.620 4.189", "H 1.625 -0.508 0.682", "H 1.040 0.665 -1.867", "H 2.287 1.132 -2.671", "H 2.745 1.391 1.129", "H 2.540 1.011 -0.368", "H 0.172 -0.909 1.329", "H 0.355 -0.900 -0.430"], "the products' complex": ["F 2.786 0.737 0.065", "Si 1.373 1.620 -0.338", "F -0.070 2.521 -0.742", "Si -2.569 -0.560 -0.146", "O 1.117 0.579 -1.644", "O 0.793 -1.467 1.827", "O 1.101 -2.135 -0.904", "O 0.712 1.199 1.161", "H 2.171 2.858 -0.495", "H -1.857 -0.263 -1.411", "H -4.032 -0.593 -0.399", "H -2.271 0.493 0.854", "H 0.300 0.773 -2.127", "H -0.184 1.544 1.293", "H 0.982 -2.018 0.064", "H -0.087 -1.703 2.158", "H -2.134 -1.878 0.377", "H 1.126 -1.211 -1.236", "H 0.743 -0.497 1.642"], "saddle 3": ["F -0.440 2.198 2.060", "Si -0.876 0.796 1.366", "F -1.385 1.318 -0.069", "Si -1.924 -2.090 0.416", "O 1.392 1.501 -2.123", "O 0.215 -1.035 -2.152", "O 2.765 1.412 0.269", "O 0.570 0.029 1.333", "H -1.970 0.309 2.201", "H -1.996 -3.309 -0.494", "H -2.068 -2.805 1.752", "H -3.366 -1.624 0.269", "H 1.918 1.528 -1.287", "H 0.737 2.209 -2.026", "H -0.283 -1.165 -1.316", "H 2.095 0.866 0.732", "H 3.554 0.851 0.214", "H 0.586 -0.125 -2.094", "H 0.475 -0.866 0.949"]}, "run_times": ["search by a learned potential (OrbMol-v2) plus a model of solvation, 2 runs (11 to 19 atoms): 298 to 1,004 s each on 16 vCPUs (AMD EPYC).", "convergence of saddles, with the descents to their ends, by B3LYP-D4 in C-PCM water, in PySCF, 9 runs (19 atoms): 252 to 938 s each on 8 vCPUs (AMD EPYC, Intel Xeon).", "relaxation of the lowest candidates by B3LYP-D4 in C-PCM water, in PySCF, 4 runs (19 atoms): 179 to 339 s each on 8 vCPUs (AMD EPYC).", "vibrations by B3LYP-D4 in C-PCM water, in PySCF, 8 runs (19 atoms): 194 to 315 s each on 16 vCPUs (AMD EPYC, Intel Xeon).", "search by a learned potential (OrbMol-v2) plus a model of solvation, 4 runs (3 to 8 atoms): 10 to 119 s each on 4 vCPUs (AMD EPYC).", "relaxation of the lowest candidates by B3LYP-D4 in C-PCM water, in PySCF, 5 runs (3 to 11 atoms): 15 to 108 s each on 4 vCPUs (AMD EPYC).", "vibrations by B3LYP-D4 in C-PCM water, in PySCF, 5 runs (3 to 11 atoms): 7 to 101 s each on 4 vCPUs (AMD EPYC).", "def2-TZVPD single points in PySCF, in four functionals in SMD water, and in ωB97M-V also in C-PCM and a vacuum, 13 runs (3 to 19 atoms): 18 to 499 s each on 4 vCPUs (AMD EPYC, Intel Xeon)."]}